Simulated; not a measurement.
{"formula": "PdPt", "space_group": "P4/mmm", "property": "magnetic moments under pressure", "method": {"name": "r²SCAN, from cells of slightly less and more volume with the shape and atoms relaxed, at 0 K", "program": "dft", "known_error": "In our tests of r²SCAN on three strongly magnetic metals, the net moment's fall with pressure was within 12% of the measured one in two of them, but three times too small in YFe₂, and in 29 crystals whose d ln m/d ln V was 1 or more, another meta-GGA found no magnetic order in half, and typically differed by a factor of two in the rest."}, "notes": ["The values leave out spin–orbit coupling."], "caution": "The crystal's structure or ground state is in some doubt; see the notes after the results.", "values": {"log_moment_slope_with_log_volume": 14.6, "hydrostatic_bulk_modulus_GPa": 218}, "structure": {"cell": {"a": 2.769, "c": 3.933}, "sites": [["Pd", "1a", 0, 0, 0], ["Pt", "1d", 0.5, 0.5, 0.5]], "relaxed_in": "r²SCAN", "starting_structure": "a calculated one from the Alexandria database"}, "ground_state": {"method": "r²SCAN", "program": "dft", "energy_above_hull_meV_per_atom": 8, "magnetic_order": "ferromagnetic", "kind_of_order_is_decided_in_this_method": false}, "notes_on_the_results": {"notes": ["With 2% less and more volume (steps of 0.02 in ln V), and the shape and atoms relaxed, in the same magnetic order, the pressure changes by +4.60 and −4.13 GPa, which is a bulk modulus of 218 GPa. Each 1% of volume changes a by 0.28% and c by 0.44%.", "The integral of the spin density's size, which is 0.29 μB per atom, changes by −34.08% when squeezed and by +24.15% when stretched, so d ln m/d ln V is 14.56. The net moment changes by −0.179 and +0.126 μB per formula unit.", "The remaining notes are on the crystal's structure and ground state.", "The crystal lies 8 meV per atom above another structure of this formula, one from the Materials Project in space group R-3m.", "The magnetic order is undecided, since the lowest states are too close to rank with confidence. DFT often gives a metal weak moments that the real one lacks, so this one's may not be real.", "The moments vanish in a run with spin–orbit coupling, so the magnetic order that is given may exist only without it."]}, "run_times": {"this_property": ["r²SCAN relaxation in a fixed cell, 7 runs (2 atoms, 6,936 k-points, spin-polarised, 1 step): 7 to 17 s each on 16 vCPUs, summing to 68 s."]}}